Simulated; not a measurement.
{"formula": "PdAg2S", "space_group": "Cmcm", "property": "shifts of the vibrations at Γ with pressure", "method": {"name": "harmonic modes at Γ, from force constants by perturbation theory in r²SCAN, in cells with 2% less and more volume, with the shape and atoms relaxed", "program": "The DFT code, with our own scripts for the modes and their slopes", "known_error": "In our only test on a metal, Sb, the slope was nearly twice the measured one, while in 14 insulators without moments, half of 62 measured slopes, all under 10 cm⁻¹ per GPa, were met within 0.4."}, "notes": ["A Grüneisen parameter is −d ln ν/d ln V, and a slope is that times the frequency over the bulk modulus, both at zero pressure and 0 K.", "Under 50 cm⁻¹ neither a Grüneisen parameter nor a slope counts as a value, since a small error in the forces can change them much.", "In our tests, two codes' Grüneisen parameters differed by up to 0.15 for lines above 170 cm⁻¹, and mostly by up to 0.4 for those from 90 to 150, and none under 90 was compared. For a line near 90 cm⁻¹ that pressure softens fast, they were −5.9 and −4.4.", "In our tests on 20 non-magnetic metals in r²SCAN, 1.5 times the k-points along each axis changed the highest line's Grüneisen parameter by 3% or less in 18, and by 10 and 14% in the other two.", "The k-points can move a metal's low modes far: in our tests a denser mesh raised one by half in one metal, and made a large imaginary one real in another.", "Wavevectors q are in the reciprocal axes of the conventional cell.", "The remaining notes are on the crystal's structure and ground state.", "r²SCAN puts Cu's and Ag's filled d levels too high, so such a compound's gap is typically 0.6 to 1.1 eV too narrow, and can close."], "caution": "Some of these results are doubtful; see the notes after them.", "structure": {"cell": {"a": 8.034, "b": 5.817, "c": 5.949}, "sites": [["Pd", "4a", 0, 0, 0], ["Ag", "8g", 0.1917, 0.3285, 0.25], ["S", "4c", 0, 0.6951, 0.25]], "relaxed_in": "r²SCAN", "starting_structure": "a calculated one from the Open Quantum Materials Database"}, "values": {"highest_mode_slope_cm-1_per_GPa": 5.6, "highest_mode_gruneisen_parameter": 1.3, "least_gruneisen_parameter_of_modes_from_50_cm-1": -0.02, "modes": [{"frequency_cm-1": 38, "symmetry": "B1g", "allowed_in": "Raman", "gruneisen_parameter": null, "slope_cm-1_per_GPa": null, "kinetic_energy_and_motion": "Ag 82%, S 18%"}, {"frequency_cm-1": 38, "symmetry": "B1u", "allowed_in": "infrared", "gruneisen_parameter": null, "slope_cm-1_per_GPa": null, "kinetic_energy_and_motion": "Pd 44%, S 29%, Ag 27%"}, {"frequency_cm-1": 40, "symmetry": "Au", "allowed_in": "neither Raman nor infrared", "gruneisen_parameter": null, "slope_cm-1_per_GPa": null, "kinetic_energy_and_motion": "Ag 90%"}, {"frequency_cm-1": 57, "symmetry": "B2g", "allowed_in": "Raman", "gruneisen_parameter": 4.2, "slope_cm-1_per_GPa": 3.0, "kinetic_energy_and_motion": "Ag 100%"}, {"frequency_cm-1": 66, "symmetry": "B3g", "allowed_in": "Raman", "gruneisen_parameter": 3.9, "slope_cm-1_per_GPa": 3.3, "kinetic_energy_and_motion": "Ag 100%"}, {"frequency_cm-1": 70, "symmetry": "Ag", "allowed_in": "Raman", "gruneisen_parameter": 2.5, "slope_cm-1_per_GPa": 2.2, "kinetic_energy_and_motion": "Ag 100%"}, {"frequency_cm-1": 72, "symmetry": "B3u", "allowed_in": "infrared", "gruneisen_parameter": 0.5, "slope_cm-1_per_GPa": 0.4, "kinetic_energy_and_motion": "Ag 82%"}, {"frequency_cm-1": 95, "symmetry": "B1g", "allowed_in": "Raman", "gruneisen_parameter": 1.9, "slope_cm-1_per_GPa": 2.3, "kinetic_energy_and_motion": "Ag 100%"}, {"frequency_cm-1": 99, "symmetry": "B2u", "allowed_in": "infrared", "gruneisen_parameter": 2.8, "slope_cm-1_per_GPa": 3.6, "kinetic_energy_and_motion": "Ag 74%, Pd 16%"}, {"frequency_cm-1": 99, "symmetry": "Au", "allowed_in": "neither Raman nor infrared", "gruneisen_parameter": 1.3, "slope_cm-1_per_GPa": 1.6, "kinetic_energy_and_motion": "Pd 90%"}, {"frequency_cm-1": 108, "symmetry": "Ag", "allowed_in": "Raman", "gruneisen_parameter": 1.7, "slope_cm-1_per_GPa": 2.3, "kinetic_energy_and_motion": "Ag 99%"}, {"frequency_cm-1": 109, "symmetry": "B2u", "allowed_in": "infrared", "gruneisen_parameter": 2.3, "slope_cm-1_per_GPa": 3.2, "kinetic_energy_and_motion": "Ag 50%, Pd 44%"}, {"frequency_cm-1": 120, "symmetry": "B1u", "allowed_in": "infrared", "gruneisen_parameter": 0.6, "slope_cm-1_per_GPa": 1.0, "kinetic_energy_and_motion": "Pd 87%"}, {"frequency_cm-1": 135, "symmetry": "B3u", "allowed_in": "infrared", "gruneisen_parameter": 2.5, "slope_cm-1_per_GPa": 4.2, "kinetic_energy_and_motion": "Pd 56%, Ag 44%"}, {"frequency_cm-1": 169, "symmetry": "B2u", "allowed_in": "infrared", "gruneisen_parameter": 2.4, "slope_cm-1_per_GPa": 5.2, "kinetic_energy_and_motion": "Pd 83%"}, {"frequency_cm-1": 227, "symmetry": "B1g", "allowed_in": "Raman", "gruneisen_parameter": 1.58, "slope_cm-1_per_GPa": 4.6, "kinetic_energy_and_motion": "S 82%, Ag 18%"}, {"frequency_cm-1": 244, "symmetry": "B3u", "allowed_in": "infrared", "gruneisen_parameter": 1.3, "slope_cm-1_per_GPa": 4.1, "kinetic_energy_and_motion": "S 86%"}, {"frequency_cm-1": 276, "symmetry": "B3g", "allowed_in": "Raman", "gruneisen_parameter": 0.18, "slope_cm-1_per_GPa": 0.6, "kinetic_energy_and_motion": "S 100%; stretches Pd–S"}, {"frequency_cm-1": 277, "symmetry": "B1u", "allowed_in": "infrared", "gruneisen_parameter": -0.02, "slope_cm-1_per_GPa": -0.1, "kinetic_energy_and_motion": "S 61%, Pd 39%; stretches Pd–S"}, {"frequency_cm-1": 321, "symmetry": "B2u", "allowed_in": "infrared", "gruneisen_parameter": 1.33, "slope_cm-1_per_GPa": 5.4, "kinetic_energy_and_motion": "S 72%, Pd 27%; stretches Pd–S"}, {"frequency_cm-1": 338, "symmetry": "Ag", "allowed_in": "Raman", "gruneisen_parameter": 1.3, "slope_cm-1_per_GPa": 5.6, "kinetic_energy_and_motion": "S 98%; stretches Pd–S"}], "bulk_modulus_GPa": 78, "percent_change_of_axes_for_1_percent_of_volume": {"a": 0.18, "b": 0.01, "c": 0.81}}, "ground_state": {"method": "r²SCAN", "program": "dft", "energy_above_hull_meV_per_atom": 38, "magnetic_order": "none"}, "notes_on_the_results": {"notes": ["If it's really a metal, free electrons largely hide the infrared lines.", "Its harmonic spectrum, by frozen waves, leaves it unsettled whether any mode is imaginary. The lowest came out at 4i cm⁻¹ at the zone-boundary point q = (1, 0, 0)."]}, "run_times": {"this_property": ["r²SCAN relaxation in a fixed cell, 6 runs (8 atoms, 600 k-points): from 9 s (2 steps) to 18 s (4 steps) on 16 vCPUs (AMD EPYC), summing to 85 s.", "r²SCAN DFPT Γ-point phonons with their ground state, 3 runs (8 atoms, 600 k-points): 11 to 12 min each on 16 vCPUs (AMD EPYC), summing to 35 min.", "Together these used 9.7 vCPU-hours."]}}